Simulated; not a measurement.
{"fragment": "BHCl2", "formula": "BHCl2", "face": "W(110)", "about": "Part of a network of reactions for the thermal atomic layer deposition of W on itself. The slab was cut from the crystal at rev-vdW-DF2's lattice (a = 3.172 Å), and is 6.7 Å thick, with its lowest 50% of atoms held. In rev-vdW-DF2's tests of this slab with Cl, CO and an adatom, a finer k-mesh than the energies' moved an energy of adsorption by up to 0.04 eV (2.1%), a wider cell (where the site was the same) by 0.010 eV (0.5%), and more held layers by 0.02 eV (0.8%), where the percentages are of those energies' mean size.", "method": "Plane-wave PAW DFT. rev-vdW-DF2 made the structures and vibrations, from starts that learned potentials proposed, and r²SCAN+rVV10, optB88-vdW and RPBE are single points on those structures. optB88-vdW is close kin to rev-vdW-DF2, so their agreement shows little, and RPBE has no dispersion, so it binds large fragments too weakly. A star marks what is adsorbed. Each fragment is alone in its cell on a clean face, where a film that grows is crowded and rough. Energies are electronic, with no zero-point energy unless they say so. The slab is W64, with its lowest 32 atoms held, in a cell of 1.14 nm² by 22.5 Å, with a dipole correction. Its k-mesh is 3×3 for structures and 3×3 for energies, which are extrapolated from a Gaussian smearing of 0.2 eV. Each energy had a search for lower electronic states. rev-vdW-DF2's also tested for a magnet, and the other methods have spin only where it found one. Free molecules and solids were relaxed in rev-vdW-DF2 too, in cells and meshes of their own, and each method has one cutoff for them and the slab. Atoms count as bonded within 1.22 times the sum of their covalent radii plus 0.1 Å, and hollows of different stacking aren't told apart. Wavenumbers are with the slab held still, so by the reduced mass the stretch of a bond to one of its atoms is too low, by up to about half where that atom is much the lighter.", "search": "The learned potential PET-MAD relaxed 112 starts, which were made by docking it at random sites. It then tried 64 changes to the lowest. Another learned potential relaxed 144 more starts. DFT relaxed 4 of the proposed structures.", "known_errors": ["Against 9 binding energies of H, O and small molecules on Ru, Rh and Ir, derived from measurements, the mean absolute error was 0.33 eV (29% of the mean size) in rev-vdW-DF2, 0.49 (43%) in r²SCAN+rVV10, 0.33 (29%) in optB88-vdW and 0.29 (25%) in RPBE. In rev-vdW-DF2, all of them were too strong. RPBE's error is mostly that of NH₃ and two alkanes, which it binds too weakly or not at all. In rev-vdW-DF2, 7 differences between them of over 0.2 eV (0.61 on average) were 25% off, and 100% had the right sign. So rev-vdW-DF2 missed our pass mark (0.2 eV and 25%, with differences under 50% off and 85% right in sign). Trends between faces are barely tested. No measured case had a halogen, a precursor or a large ligand, or was on Mo or a compound.", "A random 75 early fragments were searched again, about three times as hard and from another seed. In rev-vdW-DF2 that found a state over 0.1 eV lower (3% of a mean formation energy) in 6 of them, by at most 0.8 eV. The larger ones among them had had about 50 to 65 starts on PET-MAD, where later ones have 112."], "first_starts_that_became_something_else_on_PET-MAD": {"BHCl* + Cl*": 8, "BH* + 2 Cl*": 3}, "adsorption_energy_eV": {"reaction": "BHCl2(g) → BHCl2*", "rev-vdW-DF2": -2.47, "r²SCAN+rVV10": -2.79, "optB88-vdW": -2.34, "RPBE": -1.49, "range": "1.30 eV, 57% of their mean size (0.45 eV without RPBE)", "signs": "agree"}, "formation_energy_eV": {"reaction": "2 HCl(g) + BH3(g) → BHCl2* + 2 H2(g)", "rev-vdW-DF2": -4.25, "r²SCAN+rVV10": -4.56, "optB88-vdW": -4.12, "RPBE": -3.11, "range": "1.45 eV, 36% of their mean size (0.44 eV without RPBE)", "signs": "agree"}, "desorption": {"about": "Whole, by detailed balance with an ideal gas, assuming that every collision sticks with no barrier, on 15 sites a nm². It may react sooner. The adsorbate's atoms vibrate harmonically on a rigid slab, with imaginary modes and those under 50 cm⁻¹ raised to that, which understates the entropy of what is loosely bound.", "°C": [200, 300, 400], "rev-vdW-DF2_zero_point_change_on_adsorbing_eV": 0.01, "free_energy_of_adsorption_at_10_Pa_eV": {"rev-vdW-DF2": [-1.16, -0.9, -0.63], "r²SCAN+rVV10": [-1.48, -1.22, -0.95], "optB88-vdW": [-1.03, -0.77, -0.5], "RPBE": [-0.19, 0.08, 0.34]}, "log10_rate_constant_per_s": {"rev-vdW-DF2": [-8.4, -4.0, -0.9], "r²SCAN+rVV10": [-11.9, -6.8, -3.3], "optB88-vdW": [-7.1, -2.8, 0.1], "RPBE": [1.9, 4.6, 6.4], "range": [13.8, 11.4, 9.7], "range_without_RPBE": [4.8, 4.0, 3.4]}}, "in_rev-vdW-DF2": {"bonded": "Cl to 1 W (×2); B to 3 W; H to 1 W", "bonds_to_the_slab_Å": {"Cl1–W(s)": [2.55], "B2–W(s)": [2.29, 2.51, 2.51], "H3–W(s)": [1.96], "Cl4–W(s)": [2.55]}, "own_bonds_Å": {"Cl1–B2": 1.89, "B2–H3": 1.28, "B2–Cl4": 1.89}, "bader_charge_e": -0.82, "bader_charges_e": {"Cl1": -0.62, "B2": 0.92, "H3": -0.5, "Cl4": -0.62}, "work_function_eV": {"clean": 5.02, "with_it": 4.78}, "d_band_centre_of_the_bonded_atoms_when_clean_eV": 0.0, "largest_move_of_a_slab_atom_Å": 0.09, "wavenumbers_cm-1": "68 98 133 187 209 259 352 569 580 805 1227 1919", "poses_and_their_eV_above_it_on_the_structures_mesh": [["Cl to 1 W (×2); B to 3 W; H to 1 W", 0.0], ["Cl to 1 W (×2); B to 3 W; H to 1 W", 0.03]], "structure_Å": "Cl1 0.00 0.00 2.62; B2 -1.47 -0.85 1.79; H3 -2.50 -0.12 1.98; Cl4 -1.78 -2.52 2.62; W(s) 0.18 -0.04 0.08; W(s) -1.68 -2.67 0.08; W(s) -2.65 -0.01 0.02"}, "run_times": ["a search for a fragment's poses with the learned potential PET-MAD (68 atoms): 303 s on 16 vCPUs (Intel Xeon).", "relaxations with a learned potential, and not DFT (68 atoms): 15 s on one shared H100.", "rev-vdW-DF2 relaxation of a slab, 5 runs (64 to 68 atoms): 78 to 276 s each on 16 vCPUs (AMD EPYC, Intel Xeon).", "rev-vdW-DF2 single point on a slab, with a search for lower electronic states, 3 runs (64 to 68 atoms): 35 to 337 s each on 16 vCPUs (AMD EPYC).", "r²SCAN+rVV10 single point on a slab, with a search for lower electronic states, 2 runs (64 to 68 atoms): 140 to 196 s each on 16 vCPUs (AMD EPYC, Intel Xeon).", "optB88-vdW single point on a slab, with a search for lower electronic states, 2 runs (64 to 68 atoms): 51 to 75 s each on 16 vCPUs (AMD EPYC).", "RPBE single point on a slab, with a search for lower electronic states, 2 runs (64 to 68 atoms): 36 to 39 s each on 16 vCPUs (AMD EPYC).", "rev-vdW-DF2 force constants of an adsorbate by finite differences in the DFT code (68 atoms): 846 s on 16 vCPUs (Intel Xeon)."]}